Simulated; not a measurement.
{"formula": "GdPt3", "space_group": "Pm-3m", "property": "Bader charges", "method": {"name": "r²SCAN, with Bader's analysis of the density", "program": "our DFT code", "known_error": "In our tests on over 100 crystals, our DFT code's and VASP's mean charges of an element differed by 0.01 e in the median, and by about 0.3 e at most, in perchlorates, where our DFT code's match a calculation with all the electrons."}, "notes": ["A Bader charge is not an oxidation state: in a salt it's usually smaller, and in an alloy it also counts how the atoms share the space.", "Our own script averages the atoms' charges, and gives any maximum of the density on a bond between two like atoms of a non-metal or metalloid to those atoms.", "Electrons between the atoms, as in an electride, count as an atom's unless the density has a maximum there.", "The values leave out spin–orbit coupling.", "The remaining notes are on the crystal's structure and ground state.", "A non-collinear magnetic order, of which none was calculated, may be lower.", "r²SCAN can choose the wrong magnetic order in a metal."], "structure": {"cell": {"a": 4.119}, "sites": [["Gd", "1a", 0, 0, 0], ["Pt", "3c", 0, 0.5, 0.5]], "relaxed_in": "r²SCAN", "starting_structure": "a measured one from the Crystallography Open Database"}, "values": {"mean_charges_e": {"Gd": 1.65, "Pt": -0.55}, "mean_basin_volumes_Å3": {"Gd": 13.8, "Pt": 18.7}}, "ground_state": {"method": "r²SCAN", "program": "our DFT code", "energy_above_hull_meV_per_atom": 0, "magnetic_order": "antiferromagnetic"}, "run_times": {"this_property": ["Our DFT code, r²SCAN single point with Bader charges (8 atoms, 12×12×12 k-mesh, spin-polarised): 40 s on 16 vCPUs (AMD EPYC)."]}}